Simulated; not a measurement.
{"formula": "Au6AlBi", "space_group": "P4/mmm", "property": "Bader charges", "method": {"name": "r²SCAN, with Bader's analysis of the density", "program": "our DFT code", "known_error": "In our tests on over 100 crystals, our DFT code's and VASP's mean charges of an element differed by 0.01 e in the median, and by about 0.3 e at most, in perchlorates, where our DFT code's match a calculation with all the electrons."}, "notes": ["Sites are numbered by element in the order of the structure's list, and are given only where an element's atoms differ by 0.05 e or more.", "A Bader charge is not an oxidation state: in a salt it's usually smaller, and in an alloy it also counts how the atoms share the space.", "Our own script averages the atoms' charges, and gives any maximum of the density on a bond between two like atoms of a non-metal or metalloid to those atoms.", "Electrons between the atoms, as in an electride, count as an atom's unless the density has a maximum there.", "The values leave out spin–orbit coupling."], "structure": {"cell": {"a": 3.946, "c": 10.352}, "sites": [["Au", "2g", 0, 0, 0.3676], ["Au", "4i", 0, 0.5, 0.1658], ["Al", "1c", 0.5, 0.5, 0], ["Bi", "1d", 0.5, 0.5, 0.5]], "relaxed_in": "r²SCAN", "starting_structure": "a calculated one from the Alexandria database"}, "values": {"mean_charges_e": {"Au": -0.46, "Al": 2.08, "Bi": 0.68}, "charges_of_unlike_sites_e": {"Au1": -0.32, "Au2": -0.53}, "mean_basin_volumes_Å3": {"Au": 21.8, "Al": 5.8, "Bi": 24.7}}, "ground_state": {"method": "r²SCAN", "program": "our DFT code", "energy_above_hull_meV_per_atom": 47, "magnetic_order": "none"}, "run_times": {"this_property": ["Our DFT code, r²SCAN single point with Bader charges (8 atoms, 588 k-points): 24 s on 4 vCPUs (AMD EPYC)."]}}